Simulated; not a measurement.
{"formula": "CaV2O4", "space_group": "Fddd", "property": "altermagnetism and spin splitting", "method": {"name": "r²SCAN+U (U = 1 eV on V)", "program": "dft", "known_error": "Its classing of a given order agreed with a second analysis for all 137 antiferromagnets in our tests, so it is as sure as the calculated order and structure."}, "notes": ["These values belong to the calculated collinear order, which may well not be the real one, and another order would have others.", "In the calculated order, spins are opposed in half of the V–V pairs at 3.01 Å and in all at 3.09 Å. The real crystal's pattern can be another.", "The remaining notes are on the crystal's structure and ground state.", "In our tests on oxides, the gap in r²SCAN with a U missed measured ones by 0.5 eV on average, and was about as often too wide as too narrow.", "r²SCAN+U can choose the wrong magnetic order, or give one to a crystal that really has none."], "caution": "The crystal's structure or ground state is in some doubt; see the notes after the results.", "values": {"is_altermagnet": false, "largest_spin_moment_within_a_sphere_μB": 1.55, "best_other_order_less_best_altermagnet_meV_per_magnetic_atom": -3.5}, "measured": ["Measured on CaV2O4 (antiferromagnetic low-temperature phase, P21/c): ordered moment 1.06 μB (for V, neutron powder diffraction).", "Measured on CaV2O4 (monoclinic distorted CaFe2O4-type, P21/c): ordered moment 0.97 μB (single crystal, for V, 6 K, single-crystal neutron diffraction)."], "structure": {"origin_choice": 2, "cell": {"a": 8.215, "b": 8.777, "c": 9.33}, "sites": [["Ca", "8a", 0.125, 0.125, 0.125], ["V", "16d", 0.5, 0.5, 0.5], ["O", "32h", 0.0078, 0.0217, 0.7253]], "relaxed_in": "r²SCAN+U (U = 1 eV on V)", "starting_structure": "a calculated one from the Materials Project"}, "ground_state": {"method": "r²SCAN+U", "program": "dft", "energy_above_hull_meV_per_atom": 77, "magnetic_order": "antiferromagnetic"}, "notes_on_the_results": {"notes": ["It isn't an altermagnet, since a translation takes one spin's atoms to the other's, which makes the two spins' bands the same at every k-point. Of the orders that were searched, the best altermagnet lies 3.5 meV per V higher. That compares the best order of each sort on the structure and k-points of the search's rougher runs, and so leaves out what each gains by relaxing.", "The remaining notes are on the crystal's structure and ground state.", "The crystal's relaxation began in space group I4_1/amd with 14 atoms in the primitive cell, and didn't keep that symmetry.", "The crystal lies 77 meV per atom above another structure of this formula, one from the Materials Project in space group P2_1/c."]}}